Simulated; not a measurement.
{"formula": "SrThBr6", "space_group": "Pmma", "property": "point defect", "of": {"defect": "La on Sr's site"}, "method": {"name": "HSE06 supercell at one k-point, with the atoms held where r²SCAN+rVV10 left them after a search in PBEsol, and corrected for its size", "program": "VASP 6.6.1, with our DFT code for the band gap and the permittivities, and pydefect 0.10.1 for the correction"}, "notes": ["Charges from +1 to −1 were calculated, in a supercell of 48 atoms whose images lie 10.2 Å apart. There, at one mean-value k-point, away from Γ, VASP relaxed ten defect structures with PBEsol, and then, with r²SCAN+rVV10, the best at each charge that the defect held. A relaxation stops, often at its first step in the second functional, once it is predicted to gain under 4 meV more in the first or 8 meV in the second, and that gain is counted. One that runs out of steps may have up to 50 meV left. The size correction (after Kumagai and Oba) uses a static permittivity of 6.8 to 12.5 by axis.", "Only the nearest neighbours are listed, so longer bonds may be left out.", "The remaining notes are on the crystal's structure and ground state.", "The gap of a halide in r²SCAN+rVV10 is typically 25 to 35% too narrow, by our tests.", "With spin–orbit coupling a gap in r²SCAN+rVV10 is usually too narrow, so it needn't be nearer the real one than the gap without."], "caution": "Some of these results are doubtful; see the notes after them.", "values": {"host_band_gap_eV": 3.81, "stable_charges": [1, 0], "further_charges_may_be_stable": true, "transition_levels": [{"charges": "+1/0", "above_valence_band_eV": 3.44, "below_conduction_band_eV": 0.37}]}, "structure": {"cell": {"a": 9.215, "b": 4.387, "c": 11.785}, "sites": [["Sr", "2e", 0.25, 0, 0.2379], ["Th", "2f", 0.25, 0.5, 0.7657], ["Br", "2e", 0.25, 0, 0.592], ["Br", "2f", 0.25, 0.5, 0.0487], ["Br", "4i", 0.0672, 0, 0.8638], ["Br", "4j", 0.0491, 0.5, 0.3483]], "relaxed_in": "r²SCAN+rVV10", "starting_structure": "a calculated one from the Materials Project"}, "ground_state": {"method": "r²SCAN+rVV10", "program": "our DFT code", "energy_above_hull_meV_per_atom": 32, "magnetic_order": "none"}, "notes_on_the_results": {"notes": ["VASP then ran HSE06 on two of the defect's structures and on the perfect cell, with the atoms held. Those are the states that were stable in r²SCAN or might become so, with any other spin that lay lowest in PBEsol but that neither of the two could hold, and the hybrid hasn't tested any other charge. The valence-band top is the perfect cell's highest level, moved by r²SCAN's step from its k-point to the true top, and the gap of 3.8 eV is HSE06's by our DFT code. These values leave out spin–orbit coupling, which narrows the ground state's gap by 0.17 eV.", "As the Fermi level rises through the gap, the defect's charge goes from +1 to 0. (+1/0) lies 3.44 eV above the valence-band top and 0.37 eV below the conduction-band bottom. No negative state was found to be stable in the gap (but no starting structure put a second electron into the first one's distortion).", "Counting from the valence-band top, the study from r²SCAN+rVV10's energies, in the same gap, has (+1/0) at 3.16 eV. That study's energy at a charge of 0 isn't plain r²SCAN's, whose self-interaction tends to spread a carrier. The trapped electron's energy is taken from its orbital, as calculated in the same structure without that carrier.", "At a charge of +1, it has 8 Br at 2.95 to 3.18 Å, where Sr had 8 Br at 3.13 to 3.16 Å. At a charge of 0, with one unpaired electron and 93% of the atoms' spin on two Th, it has 8 Br at 2.93 to 3.19 Å, where Sr had 8 Br at 3.13 to 3.16 Å.", "With self-interaction taken out, the study in r²SCAN traps an electron 0.65 eV from the conduction-band bottom, at a charge of 0. Methods can differ by half an eV or more on such a carrier, even on one structure.", "Where La has a partly filled d or f shell, its levels are less sure, since its structures and spins come from semilocal functionals, and a hybrid too can misplace such a shell. Much of the conduction-band bottom lies on Th, whose 5f levels r²SCAN+rVV10 misplaces, so the defect's levels are less sure than usual. At a charge of −1 the extra electrons spread widely from each of the search's usual starting structures that settled in PBEsol, whose conduction band lies too low. A DX centre isn't ruled out.", "HSE06 often makes so wide a gap too narrow, by a few tenths of an eV or, in the widest, by over 2 eV, so levels may lie further from one edge or both than is given, and one just inside the true gap may be missed."], "on_the_method": {"known_error": "Twenty donors' levels were 0.13 eV from measured ones on average, but the eight deeper than 0.1 eV were 0.3 off and the worst 1.2."}}, "run_times": {"this_property": ["Our DFT code, r²SCAN single point, 2 runs (16 atoms): 13 s (24 k-points) and 20 s (84 k-points) on 4 vCPUs (AMD EPYC).", "Our DFT code, r²SCAN single point with band energies (16 atoms, 24 k-points, bands at 55 k-points): 13 s on 16 vCPUs (AMD EPYC).", "Our DFT code, r²SCAN single point with band energies (16 atoms, 24 k-points, bands at 14 k-points): 16 s on 4 vCPUs (AMD EPYC).", "Our DFT code, HSE06 single point with band energies (16 atoms, 30 k-points, bands at 1 k-point): 41 s on 32 vCPUs (AMD EPYC).", "Our DFT code, r²SCAN single point with band energies (16 atoms, 48 k-points, bands at 4 k-points): 24 s on 4 vCPUs (Intel Xeon).", "Our DFT code, r²SCAN DFPT Γ-point phonons, permittivity and Born charges with their ground state (16 atoms, 36 k-points, further k-points of its own for the field's response): 66 s on 16 vCPUs (Intel Xeon).", "pydefect, finite-size charge corrections, 16 runs: 2 to 3 s each on 4 vCPUs, summing to 35 s.", "Its runs, timed or not, include those on the perfect crystal, and the semilocal search for the defect's structures."]}}